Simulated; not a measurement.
{"formula": "BaCaO2", "space_group": "Pnma", "property": "point defect", "of": {"defect": "Mn on Ca's site"}, "method": {"name": "HSE06 supercell at one k-point, with the atoms held where r²SCAN left them after a search in PBEsol, and corrected for its size", "program": "VASP 6.6.1, with our DFT code for the band gap and the permittivities, and pydefect 0.10.1 for the correction", "known_error": "Twelve levels of V to Ni in five semiconductors, none an oxide or halide, lay 0.2 eV too near the valence band on average and up to 0.75."}, "notes": ["Charges from +3 to −1 were calculated, in a supercell of 64 atoms whose images lie 9.7 Å apart. There, at one mean-value k-point, away from Γ, VASP relaxed 32 defect structures with PBEsol, and then, with r²SCAN, the best at each charge that the defect held. A relaxation stops, often at its first step in the second functional, once it is predicted to gain under 4 meV more in the first or 8 meV in the second, and that gain is counted. One that runs out of steps may have up to 50 meV left. The size correction (after Kumagai and Oba) uses a static permittivity of 15.0 to 18.8 by axis.", "VASP then ran HSE06 on five of the defect's structures and on the perfect cell, with the atoms held. Those are the states that were stable in r²SCAN or might become so, with any other spin that lay lowest in PBEsol but that neither of the two could hold, and the hybrid hasn't tested any other charge. The valence-band top is the perfect cell's highest level, moved by r²SCAN's step from its k-point to the true top, and the gap of 4.3 eV is HSE06's by our DFT code.", "Only the nearest neighbours are listed, so longer bonds may be left out.", "The remaining notes are on the crystal's structure and ground state.", "The gap in r²SCAN is typically 20 to 30% too narrow, by our tests."], "caution": "Some of these results are doubtful; see the notes after them.", "structure": {"cell": {"a": 6.256, "b": 3.713, "c": 12.127}, "sites": [["Ba", "4c", 0.0896, 0.25, 0.1421], ["Ca", "4c", 0.413, 0.25, 0.8926], ["O", "4c", 0.1561, 0.25, 0.752], ["O", "4c", 0.2158, 0.25, 0.4817]], "relaxed_in": "r²SCAN", "starting_structure": "a calculated one from the Materials Project"}, "values": {"host_band_gap_eV": 4.27, "stable_charges": [3, 2, 1, 0], "transition_levels": [{"charges": "+3/+2", "above_valence_band_eV": 0.21, "below_conduction_band_eV": 4.06}, {"charges": "+2/+1", "above_valence_band_eV": 0.84, "below_conduction_band_eV": 3.43}, {"charges": "+1/0", "above_valence_band_eV": 1.93, "below_conduction_band_eV": 2.33}]}, "ground_state": {"method": "r²SCAN", "program": "our DFT code", "energy_above_hull_meV_per_atom": 59, "magnetic_order": "none"}, "notes_on_the_results": {"notes": ["As the Fermi level rises through the gap, the defect's charge goes from +3 to +2, then +1, then 0. (+3/+2) lies 0.21 eV above the valence-band top and 4.06 eV below the conduction-band bottom. (+2/+1) lies 0.84 eV above the valence-band top and 3.43 eV below the conduction-band bottom. (+1/0) lies 1.93 eV above the valence-band top and 2.33 eV below the conduction-band bottom. No negative state was found to be stable in the gap (though the crossing (0/−1) lies only 0.21 eV inside the conduction band).", "Counting from the valence-band top, the study from r²SCAN's energies, in the same gap, has (+3/+2) at 0.66 eV; (+2/+1) at 1.33 eV; (+1/0) at 2.31 eV.", "At a charge of +3, with two unpaired electrons and 90% of the atoms' spin on one Mn, it has 5 O at 1.74 to 2.05 Å, where Ca had 5 O at 2.29 to 2.43 Å. At a charge of +2, with three unpaired electrons and 98% of the atoms' spin on one Mn, it has 5 O at 1.86 to 2.06 Å, where Ca had 5 O at 2.29 to 2.43 Å. At a charge of +1, with four unpaired electrons and 97% of the atoms' spin on one Mn, it has 5 O at 1.95 to 2.11 Å, where Ca had 5 O at 2.29 to 2.43 Å. At a charge of 0, with five unpaired electrons and 96% of the atoms' spin on one Mn, it has 4 O at 2.09 to 2.25 Å, where Ca had 5 O at 2.29 to 2.43 Å (of which 1 O is now 2.69 Å away).", "Where Mn has a partly filled d or f shell, its levels are less sure, since its structures and spins come from semilocal functionals, and a hybrid too can misplace such a shell. That near the valence-band top, and at so high a charge, (+3/+2) may not lie in the gap at all, given the error of the correction for the cell's size.", "HSE06 often makes so wide a gap too narrow, by a few tenths of an eV or, in the widest, by over 2 eV, so levels may lie further from one edge or both than is given, and one just inside the true gap may be missed."]}, "run_times": {"this_property": ["Our DFT code, r²SCAN single point (16 atoms, 30 k-points): 11 s on 4 vCPUs (AMD EPYC).", "Our DFT code, HSE06 single point with band energies (16 atoms, 30 k-points, bands at 1 k-point): 40 s on 16 vCPUs (AMD EPYC).", "Our DFT code, r²SCAN single point with band energies (16 atoms, 64 k-points, bands at 4 k-points): 14 s on 4 vCPUs (AMD EPYC).", "Our DFT code, r²SCAN DFPT Γ-point phonons, permittivity and Born charges with their ground state (16 atoms, 30 k-points, further k-points of its own for the field's response): 34 s on 16 vCPUs (AMD EPYC).", "pydefect, finite-size charge corrections, 34 runs: 2 to 5 s each on 4 vCPUs (AMD EPYC), summing to 90 s.", "Its runs, timed or not, include those on the perfect crystal, and the semilocal search for the defect's structures."]}}